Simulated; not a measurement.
{"formula": "Co2Rh4Pt3", "space_group": "C2/m", "property": "magnetic ground state among collinear orders", "method": {"name": "r²SCAN", "program": "dft", "known_error": "On metals of V to Ni other than oxides and halides in our tests, it told rightly whether a magnet has a net moment or is an antiferromagnet in 82 of 96, made strong magnets' net moments 14% too large on average, and gave moments to 13 of 22 that have no magnetic order. Its competing phases and elements may have used any of our builds. Put on one zero, their energies agreed within 0.13 meV per atom in nine of ten, but about one magnetic run in fifty ended in another state."}, "notes": ["The moments are spins alone, and a site's is that within a sphere whose radius is about 0.4 of its atom's shortest bond.", "A label such as Rh1 counts that element's sites, in the structure's order.", "The values with spin–orbit coupling rest on a further run, with no atom moved and the spins started along c. All the others leave it out.", "Moments that are too large can reverse the polarisation's sign, as they do in iron.", "r²SCAN puts the magnetic metals Cr, Fe and Co too low in energy beside many of their compounds, so one that has been made can seem unstable, most of all where that element is among its competing phases.", "In our tests r²SCAN made most magnetic metals' net moments too large, a few by over half. A weak moment can be several times too large, and even a large one may not be real."], "caution": "Some of these results are doubtful; see the notes after them.", "values": {"magnetic_order": "ferromagnetic", "kind_of_order_is_decided_in_this_method": true, "net_moment_μB_per_formula_unit": 7.53, "magnetisation_T": 0.71, "site_moments_μB": {"Co": 2.28, "Rh1": 0.66, "Rh2": 0.57, "Pt1": 0.25, "Pt2": 0.3}, "spin_polarisation_at_fermi_level_percent": -12, "with_spin_orbit": {"sizes_of_spin_moments_μB": {"Co": 2.26, "Rh": 0.6, "Pt": 0.27}, "net_spin_moment_μB_per_formula_unit": 7.36}, "without_it_on_the_same_k_points": {"sizes_of_spin_moments_μB": {"Co": 2.28, "Rh": 0.62, "Pt": 0.28}, "net_spin_moment_μB_per_formula_unit": 7.53}, "list_of_orders": [{"order": "parallel spins", "energy_meV_per_magnetic_atom": 0}, {"order": "spins opposed in none of the Co–Co pairs at 2.61 Å, none at 3.92 Å and 1/5 at 6.00 Å", "energy_meV_per_magnetic_atom": 15.2}, {"order": "spins opposed in none of the Co–Co pairs at 2.61 Å, none at 3.92 Å and 2/5 at 6.00 Å", "energy_meV_per_magnetic_atom": 38}, {"order": "spins opposed in none of the Co–Co pairs at 2.61 Å, all at 3.92 Å and 2/5 at 6.00 Å", "energy_meV_per_magnetic_atom": 51}, {"order": "spins opposed in all of the Co–Co pairs at 2.61 Å, all at 3.92 Å and 2/5 at 6.00 Å", "energy_meV_per_magnetic_atom": 127}]}, "structure": {"cell": {"a": 11.387, "b": 3.829, "c": 6.004, "beta": 108.22}, "sites": [["Co", "4i", 0.3276, 0, 0.9976], ["Rh", "4i", 0.2218, 0, 0.3249], ["Rh", "4i", 0.4426, 0, 0.6718], ["Pt", "2a", 0, 0, 0], ["Pt", "4i", 0.115, 0, 0.6737]], "relaxed_in": "r²SCAN", "starting_structure": "a calculated one from the Alexandria database"}, "ground_state": {"method": "r²SCAN", "program": "dft", "energy_above_hull_meV_per_atom": 37}, "notes_on_the_results": {"notes": ["By their coarse meshes of k-points, the list's energies can be several meV off.", "The polarisation is averaged over about 0.1 eV, and is negative since it favours the minority spin.", "This is the lowest state found from 15 collinear starts. The list's distances and energies, per Co, are from rougher runs with fewer k-points, on the structure relaxed from parallel spins. With the two compared states relaxed and with the full k-points, the best other state of short period (spins opposed in none of the pairs at 2.61 Å, none at 3.92 Å and 2/5 at 6.00 Å) lies 32 meV per Co higher. An order that turns over less often, as with two layers up and two down, or unevenly, as with one spin in four, lies closer to parallel spins, at +13.9 meV per Co with the full k-points, but isn't counted as the best other state. The list leaves out further states, from +77 up."]}}